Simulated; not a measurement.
{"formula": "NaTlGe2Cl6", "space_group": "C2/c", "property": "Bader charges", "method": {"name": "r²SCAN+rVV10, with Bader's analysis of the density", "program": "our DFT code", "known_error": "In our tests on over 100 crystals, our DFT code's and VASP's mean charges of an element differed by 0.01 e in the median, and by about 0.3 e at most, in perchlorates, where our DFT code's match a calculation with all the electrons."}, "notes": ["A Bader charge is not an oxidation state: in a salt it's usually smaller, and in an alloy it also counts how the atoms share the space.", "Our own script averages the atoms' charges, and gives any maximum of the density on a bond between two like atoms of a non-metal or metalloid to those atoms.", "The values leave out spin–orbit coupling.", "The remaining notes are on the crystal's structure and ground state.", "Without spin–orbit coupling, the gap in r²SCAN+rVV10 of a halide of Tl or Pb is typically about 10% too narrow."], "values": {"mean_charges_e": {"Na": 0.9, "Tl": 0.78, "Ge": 1.14, "Cl": -0.66}, "mean_basin_volumes_Å3": {"Na": 10.2, "Tl": 32.0, "Ge": 21.1, "Cl": 32.2}}, "structure": {"cell": {"a": 14.343, "b": 9.101, "c": 11.054, "beta": 128.9}, "sites": [["Na", "4e", 0, 0.1877, 0.25], ["Tl", "4e", 0, 0.6851, 0.25], ["Ge", "8f", 0.1989, 0.0336, 0.1471], ["Cl", "8f", 0.0874, 0.1833, 0.5592], ["Cl", "8f", 0.1173, 0.4131, 0.207], ["Cl", "8f", 0.184, 0.0452, 0.9194]], "relaxed_in": "r²SCAN+rVV10", "starting_structure": "a calculated one from the Alexandria database"}, "ground_state": {"method": "r²SCAN+rVV10", "program": "our DFT code", "energy_above_hull_meV_per_atom": 37, "magnetic_order": "none"}, "run_times": {"this_property": ["Our DFT code, r²SCAN+rVV10 single point with Bader charges (20 atoms, 72 k-points): 27 s on 16 vCPUs (Intel Xeon)."]}}